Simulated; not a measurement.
{"formula": "InAlAs2", "space_group": "P-4m2", "property": "self-trapping of a carrier as a small polaron", "of": {"carrier": "electron"}, "method": {"name": "r²SCAN+rVV10 supercell at one k-point, searched from several distortions in PBEsol, with the carrier's self-interaction avoided by taking its energy from an orbital of the distorted, neutral cell and its forces from a run with a twentieth of it", "program": "VASP 6.6.1, with our DFT code for the permittivities", "known_error": "In 34 cases in oxides and halides, of which only three were free holes, it agreed with measurement on whether a carrier traps itself."}, "notes": ["A starting distortion around a single atom was calculated for In and Al, and for no other element.", "The remaining notes are on the crystal's structure and ground state.", "The gap in r²SCAN+rVV10 is typically 20 to 30% too narrow, by our tests."], "caution": "The crystal's structure or ground state is in some doubt; see the notes after the results.", "structure": {"cell": {"a": 4.144, "c": 5.875}, "sites": [["In", "1a", 0, 0, 0], ["Al", "1c", 0.5, 0.5, 0.5], ["As", "2g", 0, 0.5, 0.2714]], "relaxed_in": "r²SCAN+rVV10", "starting_structure": "a calculated one, made by putting other elements into a structure from the Materials Project or the Crystallography Open Database and relaxing it with the learned potential PET-OMat"}, "values": {"trapping_energy_eV": 0.0}, "ground_state": {"method": "r²SCAN+rVV10", "program": "our DFT code", "energy_above_hull_meV_per_atom": 12, "magnetic_order": "none"}, "notes_on_the_results": {"notes": ["The supercell has 48 atoms, and its images lie 11.0 Å apart. In that cell, at one mean-value k-point, away from Γ, VASP relaxed three starting distortions with PBEsol, in which none bound the electron, and then the likeliest of them with r²SCAN+rVV10. In r²SCAN+rVV10, at that k-point, the undistorted cell's lowest empty orbital is 46% on In, 39% on As and 16% on Al, counting only what lies within spheres about the atoms, which would miss much of it if it is s-like.", "No self-trapped electron was found. From the likeliest starting structure it spread too far to count as localised in both functionals, even when the forces that it exerts on the atoms were artificially increased. So the trapping energy is given as 0. A large polaron, wider than the cell, isn't ruled out.", "The remaining notes are on the crystal's structure and ground state.", "Another structure of this formula, one from Alexandria in space group I-42d, lies 12 meV per atom below the crystal."]}, "run_times": {"this_property": ["Our DFT code, r²SCAN single point, 2 runs (4 atoms): 4 s (96 k-points) and 5 s (392 k-points) on 4 vCPUs (AMD EPYC).", "Our DFT code, r²SCAN single point with band energies, 2 runs (4 atoms, 96 k-points): 3 s (bands at 14 k-points) and 5 s (bands at 78 k-points) on 4 vCPUs (AMD EPYC).", "Our DFT code, r²SCAN DFPT Γ-point phonons, permittivity and Born charges with their ground state (4 atoms, 216 k-points, 1,000-point k-mesh for the density and further k-points of its own for the field's response): 79 s on 4 vCPUs (Intel Xeon 6975P-C)."]}}